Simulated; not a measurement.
{"material": "amorphous B₂O₃ on InGaP₂", "family": "amorphous insulators on silicon, germanium and other cubic channels", "design": {"channel": "InGaP2", "host": "B", "guest": null, "share": 0.2, "nitrogen": 0}, "what": "one periodic stack of amorphous B₂O₃ and InGaP₂(001), with two interfaces", "formula": "Ga24In24B66O111P40", "method": "A stack is periodic, with two abrupt interfaces on InGaP₂(001), and has no native oxide, interlayer, hydrogen or fixed charge. Both of the channel's faces end in Ga and In. The insulator has just enough extra anions to take the electrons of the faces' cut bonds. The channel is an unstrained, ordered cell of eight atoms, and not a random alloy. The insulator was melted and quenched between the faces by the learned potential PET-MAD, with every mass set to 25 u, under restraints that keep the channel whole, its back bonds free of anions, the anions apart and the film unpolarised. Then r²SCAN relaxed it for up to about eight steps at one k-point, with the channel's inner planes held, and lined up the two sides by the potentials at their atoms. The insulator's edges are medians over 6 cells of the glass alone, which PET-MAD quenched and r²SCAN relaxed. They are from PBE0 with 1/ε∞ of exact exchange, in one snapshot of PET-MAD's zero-point and 300 K vibrations. The channel's edges are HSE06's at r²SCAN's lattice, with the valence edge raised as spin–orbit coupling raises r²SCAN's. The code is our DFT code, but for the channel's lattice and spin–orbit shift and the glass's ε∞, which are VASP's.", "check_against_measurements": {"summary": "This method failed its check, against internal photoemission from one group on 12 channels and photoemission from seven groups on silicon. Between channels, a change in the insulator's conduction edge over the channel's valence edge was 0.68 eV off (root mean square), where 0.5 was allowed and predicting no change gives 0.70. A change of insulator was 0.69 eV off for electrons, against 0.64, and 0.87 for holes, against 0.92. Without silica, both were about twice as far off as predicting no change. Against internal photoemission, the conduction edges of insulators other than silica lay 0.5 eV too low on silicon, on average, and 0.5 eV too high on germanium. Barriers for holes were 0.7 eV too high on average, and Al₂O₃'s and HfO₂'s on silicon 0.9 to 2.3 eV too high. Nine of the alloy channels weren't compared, SiGe among them. The channel's gap, which the barrier for electrons subtracts, is unchecked, as are the density, the permittivity and the bonds.", "properties": {}}, "caveats": ["The potential feels no long-range field, and it sets where the ions near the interface end up, and so the interface's dipole. Melting eight pairs again in r²SCAN moved their mean barriers by up to 0.7 eV, and the standard errors leave that out.", "A stack has a gap if r²SCAN gives it over 0.3 eV at its one k-point. The others are averaged in, and the mean is unsound if they are the majority.", "By our own rule, a cell is partly crystallised if its cations' strongest Bragg peak is over half a perfect crystal's. Glassy ones have 0.15 to 0.4 of it, and some lie between.", "The hybrid's gaps of these glasses can miss those of real films by about 2 eV either way. Silica's is 9.9 eV against a measured 8.9 (Afanas'ev and Stesmans, 2000)."], "this_stack": {"electron_barrier_ev": 3.923, "hole_barrier_ev": 4.72, "r2scan_gap_at_one_k_point_ev": 1.864}, "mean_of_all_stacks": {"electron_barrier_ev": 4.426, "hole_barrier_ev": 4.216, "percent_with_a_gap": 100.0}, "partly_crystallised": false, "strongest_bragg_peak_of_the_cations": 0.24, "mean_atom_of_the_channel_faces": {"bonds_to_insulator_anions": 2.5, "bonds_to_insulator_cations": 0.125, "bonds_along_the_face": 0.0, "share_with_under_four_bonds": 0.0}, "largest_force_left_ev_angstrom": 0.214, "quench_ps": 13.8, "structure_from_learned_potential": {"lattice_angstrom": [[11.355, 0.0, 0.0], [0.0, 11.355, 0.0], [0.0, 0.0, 34.59]], "sites_fractional": [["Ga", 0.0175, 0.031, 0.4074], ["In", 0.2269, 0.2397, 0.411], ["Ga", 0.0032, 0.4977, 0.4146], ["In", 0.2252, 0.73, 0.407], ["Ga", 0.5344, 0.9862, 0.4168], ["In", 0.7576, 0.2689, 0.4092], ["Ga", 0.5032, 0.5059, 0.4005], ["In", 0.7911, 0.7898, 0.4234], ["P", 0.1094, 0.3768, 0.3688], ["P", 0.3925, 0.1294, 0.3742], ["P", 0.1147, 0.8793, 0.3687], ["P", 0.3881, 0.6378, 0.3668], ["P", 0.615, 0.3735, 0.3658], ["P", 0.8835, 0.1349, 0.3681], ["P", 0.6317, 0.8684, 0.3704], ["P", 0.8906, 0.6356, 0.3755], ["Ga", 0.0011, 0.2532, 0.3272], ["In", 0.2592, 0.0073, 0.3306], ["Ga", 0.9992, 0.7505, 0.3292], ["In", 0.2492, 0.4991, 0.3284], ["Ga", 0.4933, 0.2456, 0.3284], ["In", 0.7518, 0.0023, 0.3284], ["Ga", 0.5091, 0.7586, 0.3271], ["In", 0.7597, 0.511, 0.3301], ["P", 0.1144, 0.125, 0.2872], ["P", 0.3856, 0.375, 0.2872], ["P", 0.1144, 0.625, 0.2872], ["P", 0.3856, 0.875, 0.2872], ["P", 0.6144, 0.125, 0.2872], ["P", 0.8856, 0.375, 0.2872], ["P", 0.6144, 0.625, 0.2872], ["P", 0.8856, 0.875, 0.2872], ["Ga", 0.0, 0.0, 0.2462], ["In", 0.25, 0.25, 0.2462], ["Ga", 0.0, 0.5, 0.2462], ["In", 0.25, 0.75, 0.2462], ["Ga", 0.5, 0.0, 0.2462], ["In", 0.75, 0.25, 0.2462], ["Ga", 0.5, 0.5, 0.2462], ["In", 0.75, 0.75, 0.2462], ["P", 0.1144, 0.375, 0.2052], ["P", 0.3856, 0.125, 0.2052], ["P", 0.1144, 0.875, 0.2052], ["P", 0.3856, 0.625, 0.2052], ["P", 0.6144, 0.375, 0.2052], ["P", 0.8856, 0.125, 0.2052], ["P", 0.6144, 0.875, 0.2052], ["P", 0.8856, 0.625, 0.2052], ["Ga", 0.0, 0.25, 0.1641], ["In", 0.25, 0.0, 0.1641], ["Ga", 0.0, 0.75, 0.1641], ["In", 0.25, 0.5, 0.1641], ["Ga", 0.5, 0.25, 0.1641], ["In", 0.75, 0.0, 0.1641], ["Ga", 0.5, 0.75, 0.1641], ["In", 0.75, 0.5, 0.1641], ["P", 0.1144, 0.125, 0.1231], ["P", 0.3856, 0.375, 0.1231], ["P", 0.1144, 0.625, 0.1231], ["P", 0.3856, 0.875, 0.1231], ["P", 0.6144, 0.125, 0.1231], ["P", 0.8856, 0.375, 0.1231], ["P", 0.6144, 0.625, 0.1231], ["P", 0.8856, 0.875, 0.1231], ["Ga", 0.0059, 0.9969, 0.0814], ["In", 0.2505, 0.2471, 0.082], ["Ga", 0.0039, 0.4964, 0.084], ["In", 0.2526, 0.7491, 0.0805], ["Ga", 0.4984, 0.9992, 0.0822], ["In", 0.7496, 0.2498, 0.0835], ["Ga", 0.4983, 0.5003, 0.0832], ["In", 0.7453, 0.7571, 0.0821], ["P", 0.1173, 0.3776, 0.0426], ["P", 0.3678, 0.1042, 0.0415], ["P", 0.1311, 0.883, 0.0367], ["P", 0.3862, 0.6147, 0.0399], ["P", 0.6135, 0.3776, 0.0427], ["P", 0.8823, 0.1204, 0.0447], ["P", 0.616, 0.8825, 0.0402], ["P", 0.8907, 0.628, 0.046], ["Ga", 0.9927, 0.2502, 0.008], ["In", 0.2896, 0.9534, 0.9831], ["Ga", 0.0173, 0.7403, 0.007], ["In", 0.2394, 0.5064, 0.9976], ["Ga", 0.496, 0.228, 0.0127], ["In", 0.7527, 0.01, 0.9976], ["Ga", 0.5061, 0.7461, 0.0033], ["In", 0.7656, 0.5005, 0.0057], ["O", 0.3451, 0.6058, 0.6893], ["O", 0.0339, 0.465, 0.689], ["B", 0.8806, 0.6922, 0.7893], ["O", 0.9406, 0.1523, 0.7998], ["B", 0.7057, 0.737, 0.8316], ["O", 0.0053, 0.4551, 0.4732], ["O", 0.6311, 0.6459, 0.9772], ["O", 0.8899, 0.3627, 0.9825], ["O", 0.1543, 0.5753, 0.4304], ["O", 0.7275, 0.4142, 0.5945], ["O", 0.6416, 0.894, 0.4539], ["O", 0.4471, 0.5308, 0.5098], ["O", 0.5866, 0.242, 0.8731], ["B", 0.466, 0.993, 0.5574], ["B", 0.9235, 0.1009, 0.5485], ["O", 0.8687, 0.9218, 0.6995], ["O", 0.0884, 0.6157, 0.9086], ["O", 0.7524, 0.644, 0.5369], ["O", 0.4674, 0.0834, 0.893], ["O", 0.2293, 0.1561, 0.5238], ["B", 0.3333, 0.6678, 0.7659], ["B", 0.5548, 0.3714, 0.9514], ["O", 0.4224, 0.5886, 0.7707], ["B", 0.1773, 0.8025, 0.49], ["B", 0.2869, 0.191, 0.6896], ["O", 0.1932, 0.3809, 0.4601], ["O", 0.968, 0.095, 0.6326], ["O", 0.8818, 0.4444, 0.6407], ["B", 0.0893, 0.37, 0.4813], ["O", 0.8258, 0.8627, 0.92], ["O", 0.6825, 0.7066, 0.4751], ["B", 0.7853, 0.9397, 0.6725], ["B", 0.4513, 0.5174, 0.4711], ["O", 0.5844, 0.1278, 0.5063], ["O", 0.2106, 0.5518, 0.4984], ["B", 0.1892, 0.6323, 0.824], ["B", 0.819, 0.2415, 0.5003], ["O", 0.6338, 0.4418, 0.8742], ["B", 0.6068, 0.5874, 0.9432], ["O", 0.4011, 0.8176, 0.973], ["B", 0.6965, 0.9442, 0.8533], ["O", 0.6296, 0.0436, 0.8528], ["B", 0.9467, 0.2116, 0.6341], ["O", 0.2691, 0.1328, 0.59], ["B", 0.9789, 0.9512, 0.7116], ["B", 0.3984, 0.3722, 0.7035], ["O", 0.7875, 0.7552, 0.8034], ["O", 0.0419, 0.1203, 0.5483], ["O", 0.5695, 0.4158, 0.5482], ["B", 0.3016, 0.0938, 0.6259], ["B", 0.0359, 0.5415, 0.7194], ["O", 0.5255, 0.889, 0.5586], ["O", 0.3985, 0.9265, 0.4385], ["O", 0.0044, 0.0661, 0.7184], ["O", 0.5527, 0.5075, 0.4501], ["O", 0.6749, 0.7703, 0.5857], ["O", 0.0098, 0.2853, 0.6577], ["B", 0.0733, 0.1003, 0.9426], ["O", 0.9707, 0.7402, 0.9524], ["B", 0.0282, 0.6201, 0.944], ["O", 0.0307, 0.8365, 0.6242], ["O", 0.5654, 0.9056, 0.6246], ["B", 0.486, 0.4919, 0.7618], ["O", 0.1723, 0.8093, 0.9094], ["B", 0.3445, 0.3254, 0.9401], ["O", 0.8161, 0.956, 0.8596], ["O", 0.0681, 0.2826, 0.5065], ["O", 0.245, 0.6738, 0.7919], ["O", 0.5737, 0.4633, 0.7875], ["B", 0.022, 0.7558, 0.7332], ["O", 0.3464, 0.5615, 0.6209], ["O", 0.1062, 0.6198, 0.9791], ["O", 0.6099, 0.1453, 0.9866], ["O", 0.1013, 0.2147, 0.7536], ["B", 0.6691, 0.3924, 0.7889], ["O", 0.3151, 0.8046, 0.6701], ["O", 0.2655, 0.4043, 0.9499], ["B", 0.5617, 0.1229, 0.8721], ["O", 0.8453, 0.3547, 0.5041], ["O", 0.7513, 0.3893, 0.7588], ["O", 0.0543, 0.6588, 0.7124], ["O", 0.1122, 0.1258, 0.4339], ["O", 0.9049, 0.2396, 0.8655], ["B", 0.8212, 0.3726, 0.6155], ["O", 0.6613, 0.3161, 0.9491], ["B", 0.6356, 0.1506, 0.4717], ["B", 0.9743, 0.401, 0.6627], ["O", 0.5226, 0.0951, 0.5695], ["B", 0.5703, 0.9293, 0.6634], ["B", 0.662, 0.6791, 0.5607], ["O", 0.251, 0.5927, 0.5629], ["O", 0.8068, 0.9606, 0.6342], ["O", 0.4833, 0.7773, 0.4803], ["O", 0.0422, 0.496, 0.7562], ["B", 0.0953, 0.7509, 0.6232], ["B", 0.3846, 0.1366, 0.9164], ["B", 0.8717, 0.4383, 0.4741], ["B", 0.8884, 0.021, 0.6138], ["O", 0.326, 0.1785, 0.6527], ["O", 0.3098, 0.9763, 0.6336], ["O", 0.3507, 0.5149, 0.4481], ["B", 0.7521, 0.6285, 0.4978], ["O", 0.1609, 0.6564, 0.6219], ["O", 0.0286, 0.1449, 0.9091], ["B", 0.254, 0.6073, 0.6014], ["O", 0.7796, 0.1343, 0.9506], ["B", 0.5916, 0.8554, 0.5905], ["B", 0.8792, 0.8208, 0.9523], ["O", 0.5555, 0.6236, 0.559], ["O", 0.8618, 0.402, 0.4324], ["B", 0.1024, 0.131, 0.7248], ["O", 0.0981, 0.5556, 0.8207], ["B", 0.1572, 0.6989, 0.8921], ["O", 0.1721, 0.7442, 0.5238], ["B", 0.095, 0.8994, 0.911], ["B", 0.5921, 0.1576, 0.5452], ["B", 0.2125, 0.6288, 0.5275], ["O", 0.6509, 0.6216, 0.9088], ["O", 0.9249, 0.7511, 0.4644], ["O", 0.6502, 0.8336, 0.8472], ["O", 0.3488, 0.2538, 0.9089], ["B", 0.9674, 0.2437, 0.8993], ["O", 0.8065, 0.5651, 0.7176], ["O", 0.3363, 0.0852, 0.947], ["O", 0.858, 0.8616, 0.9881], ["O", 0.3373, 0.2736, 0.7132], ["O", 0.4534, 0.3109, 0.9645], ["O", 0.2187, 0.6803, 0.8588], ["B", 0.6861, 0.1985, 0.9602], ["O", 0.6702, 0.9337, 0.6846], ["O", 0.924, 0.9408, 0.44], ["O", 0.9322, 0.534, 0.9479], ["O", 0.0939, 0.8752, 0.4755], ["O", 0.9585, 0.7527, 0.7668], ["O", 0.3912, 0.4184, 0.6669], ["B", 0.3922, 0.8366, 0.4629], ["B", 0.0173, 0.5401, 0.792], ["B", 0.0312, 0.2237, 0.7845], ["O", 0.3542, 0.0004, 0.5435], ["B", 0.8825, 0.9104, 0.8881], ["O", 0.6644, 0.2412, 0.5606], ["O", 0.3309, 0.7493, 0.7365], ["B", 0.1136, 0.1876, 0.5254], ["O", 0.9727, 0.3468, 0.9193], ["B", 0.3621, 0.9125, 0.6625], ["B", 0.2828, 0.0947, 0.5531], ["O", 0.0806, 0.1548, 0.9767], ["O", 0.0572, 0.8639, 0.7202], ["O", 0.9032, 0.5783, 0.8003], ["O", 0.6787, 0.6229, 0.8417], ["O", 0.2787, 0.7831, 0.4664], ["O", 0.0377, 0.3088, 0.814], ["O", 0.8555, 0.2571, 0.612], ["B", 0.3609, 0.5315, 0.6589], ["B", 0.6533, 0.5606, 0.8738], ["O", 0.5929, 0.1268, 0.4362], ["O", 0.1993, 0.1179, 0.702], ["O", 0.0027, 0.9088, 0.8858], ["O", 0.811, 0.547, 0.4784], ["O", 0.8747, 0.0251, 0.5744], ["B", 0.6005, 0.7971, 0.472], ["B", 0.6375, 0.3354, 0.8552], ["B", 0.9341, 0.4139, 0.9487], ["B", 0.7794, 0.4813, 0.7379], ["B", 0.6554, 0.3586, 0.5685], ["B", 0.2275, 0.5117, 0.4598], ["O", 0.4638, 0.9472, 0.6812], ["O", 0.1157, 0.9827, 0.9402], ["O", 0.8513, 0.1461, 0.5205], ["O", 0.4702, 0.4213, 0.7307], ["B", 0.3318, 0.7226, 0.6983], ["O", 0.6913, 0.3237, 0.8198], ["B", 0.5263, 0.5238, 0.5393], ["O", 0.5377, 0.4872, 0.9461], ["B", 0.9516, 0.2338, 0.8298], ["B", 0.9802, 0.8536, 0.462], ["O", 0.7407, 0.2139, 0.4692]]}, "structure_after_r2scan": {"lattice_angstrom": [[11.355, 0.0, 0.0], [0.0, 11.355, 0.0], [0.0, 0.0, 34.59]], "sites_fractional": [["Ga", 0.0167, 0.0248, 0.4066], ["In", 0.2277, 0.2315, 0.4098], ["Ga", 0.0023, 0.4874, 0.4118], ["In", 0.2263, 0.7284, 0.4064], ["Ga", 0.5355, 0.9678, 0.4142], ["In", 0.7513, 0.2564, 0.4075], ["Ga", 0.4992, 0.5032, 0.4016], ["In", 0.7918, 0.7785, 0.4239], ["P", 0.1114, 0.3694, 0.3672], ["P", 0.3942, 0.1236, 0.374], ["P", 0.114, 0.8755, 0.3681], ["P", 0.3896, 0.6376, 0.3669], ["P", 0.6097, 0.37, 0.3665], ["P", 0.8839, 0.1299, 0.3671], ["P", 0.6367, 0.8565, 0.3686], ["P", 0.8905, 0.6307, 0.375], ["Ga", 0.9992, 0.2503, 0.3264], ["In", 0.2577, 0.0055, 0.3303], ["Ga", 0.9976, 0.7482, 0.3288], ["In", 0.2494, 0.4982, 0.3285], ["Ga", 0.4914, 0.2431, 0.3279], ["In", 0.75, 0.9994, 0.3279], ["Ga", 0.5082, 0.7566, 0.3264], ["In", 0.7557, 0.5071, 0.3305], ["P", 0.1144, 0.125, 0.2872], ["P", 0.3856, 0.375, 0.2872], ["P", 0.1144, 0.625, 0.2872], ["P", 0.3856, 0.875, 0.2872], ["P", 0.6144, 0.125, 0.2872], ["P", 0.8856, 0.375, 0.2872], ["P", 0.6144, 0.625, 0.2872], ["P", 0.8856, 0.875, 0.2872], ["Ga", 0.0, 0.0, 0.2462], ["In", 0.25, 0.25, 0.2462], ["Ga", 0.0, 0.5, 0.2462], ["In", 0.25, 0.75, 0.2462], ["Ga", 0.5, 0.0, 0.2462], ["In", 0.75, 0.25, 0.2462], ["Ga", 0.5, 0.5, 0.2462], ["In", 0.75, 0.75, 0.2462], ["P", 0.1144, 0.375, 0.2052], ["P", 0.3856, 0.125, 0.2052], ["P", 0.1144, 0.875, 0.2052], ["P", 0.3856, 0.625, 0.2052], ["P", 0.6144, 0.375, 0.2052], ["P", 0.8856, 0.125, 0.2052], ["P", 0.6144, 0.875, 0.2052], ["P", 0.8856, 0.625, 0.2052], ["Ga", 0.0, 0.25, 0.1641], ["In", 0.25, 0.0, 0.1641], ["Ga", 0.0, 0.75, 0.1641], ["In", 0.25, 0.5, 0.1641], ["Ga", 0.5, 0.25, 0.1641], ["In", 0.75, 0.0, 0.1641], ["Ga", 0.5, 0.75, 0.1641], ["In", 0.75, 0.5, 0.1641], ["P", 0.1144, 0.125, 0.1231], ["P", 0.3856, 0.375, 0.1231], ["P", 0.1144, 0.625, 0.1231], ["P", 0.3856, 0.875, 0.1231], ["P", 0.6144, 0.125, 0.1231], ["P", 0.8856, 0.375, 0.1231], ["P", 0.6144, 0.625, 0.1231], ["P", 0.8856, 0.875, 0.1231], ["Ga", 0.005, 0.9977, 0.0814], ["In", 0.249, 0.2484, 0.0818], ["Ga", 0.0023, 0.4975, 0.0837], ["In", 0.2512, 0.7506, 0.0801], ["Ga", 0.4975, 0.0001, 0.0821], ["In", 0.7481, 0.2521, 0.0833], ["Ga", 0.4971, 0.5015, 0.0831], ["In", 0.7442, 0.758, 0.0821], ["P", 0.1157, 0.379, 0.0416], ["P", 0.3685, 0.1073, 0.0405], ["P", 0.1285, 0.8848, 0.036], ["P", 0.3857, 0.6168, 0.0395], ["P", 0.6139, 0.3821, 0.042], ["P", 0.8818, 0.1222, 0.0446], ["P", 0.6151, 0.8843, 0.0398], ["P", 0.8877, 0.6285, 0.0455], ["Ga", 0.9901, 0.2517, 0.007], ["In", 0.2879, 0.9591, 0.9839], ["Ga", 0.0113, 0.7433, 0.0066], ["In", 0.2342, 0.5134, 0.9972], ["Ga", 0.4978, 0.2335, 0.0119], ["In", 0.7508, 0.0143, 0.9977], ["Ga", 0.5034, 0.75, 0.0028], ["In", 0.7611, 0.507, 0.0032], ["O", 0.259, 0.6143, 0.6909], ["O", 0.9864, 0.4498, 0.6911], ["B", 0.8138, 0.7268, 0.777], ["O", 0.9433, 0.2274, 0.792], ["B", 0.6632, 0.7728, 0.827], ["O", 0.0046, 0.4458, 0.4706], ["O", 0.6285, 0.6481, 0.9753], ["O", 0.8862, 0.3653, 0.9821], ["O", 0.1523, 0.5702, 0.427], ["O", 0.6941, 0.3741, 0.5953], ["O", 0.6396, 0.8766, 0.4528], ["O", 0.4275, 0.4756, 0.5091], ["O", 0.5654, 0.2716, 0.8708], ["B", 0.4581, 0.9562, 0.5574], ["B", 0.9315, 0.087, 0.5428], ["O", 0.8439, 0.0012, 0.6942], ["O", 0.0755, 0.6188, 0.907], ["O", 0.709, 0.5735, 0.5299], ["O", 0.47, 0.0986, 0.8926], ["O", 0.2369, 0.1455, 0.5165], ["B", 0.2695, 0.693, 0.762], ["B", 0.5558, 0.3737, 0.9493], ["O", 0.3588, 0.6171, 0.7699], ["B", 0.1726, 0.7991, 0.4887], ["B", 0.2848, 0.1768, 0.684], ["O", 0.1922, 0.3752, 0.4571], ["O", 0.9755, 0.0828, 0.6284], ["O", 0.8388, 0.4149, 0.643], ["B", 0.0893, 0.3617, 0.4784], ["O", 0.8196, 0.8722, 0.9201], ["O", 0.679, 0.6892, 0.473], ["B", 0.7727, 0.9663, 0.6643], ["B", 0.4417, 0.4937, 0.471], ["O", 0.5927, 0.084, 0.5024], ["O", 0.2038, 0.5487, 0.4947], ["B", 0.1294, 0.6543, 0.8188], ["B", 0.8182, 0.2314, 0.4974], ["O", 0.6063, 0.4729, 0.8679], ["B", 0.5995, 0.5959, 0.9406], ["O", 0.3952, 0.8198, 0.9732], ["B", 0.6895, 0.9724, 0.8538], ["O", 0.6408, 0.0821, 0.8544], ["B", 0.9358, 0.1931, 0.6321], ["O", 0.2883, 0.1344, 0.5822], ["B", 0.9533, 0.9711, 0.706], ["B", 0.3403, 0.3714, 0.7064], ["O", 0.7257, 0.7906, 0.7935], ["O", 0.0516, 0.1007, 0.5409], ["O", 0.5303, 0.3557, 0.5519], ["B", 0.3046, 0.0889, 0.6183], ["B", 0.9804, 0.5412, 0.7164], ["O", 0.4781, 0.8441, 0.5684], ["O", 0.3999, 0.9053, 0.4355], ["O", 0.0163, 0.0519, 0.7263], ["O", 0.5468, 0.493, 0.452], ["O", 0.6499, 0.727, 0.572], ["O", 0.9875, 0.2719, 0.6575], ["B", 0.0735, 0.1046, 0.9409], ["O", 0.9636, 0.7446, 0.9514], ["B", 0.0193, 0.6251, 0.9434], ["O", 0.0076, 0.887, 0.6056], ["O", 0.5857, 0.8236, 0.6276], ["B", 0.4196, 0.5179, 0.7617], ["O", 0.1623, 0.8108, 0.9071], ["B", 0.3429, 0.3327, 0.9398], ["O", 0.8097, 0.9654, 0.8593], ["O", 0.0713, 0.2736, 0.5037], ["O", 0.1715, 0.6954, 0.7841], ["O", 0.5188, 0.4989, 0.7834], ["B", 0.9533, 0.7615, 0.7183], ["O", 0.2501, 0.5498, 0.6245], ["O", 0.0991, 0.6235, 0.9777], ["O", 0.6099, 0.1486, 0.9856], ["O", 0.1245, 0.2127, 0.7501], ["B", 0.6096, 0.4218, 0.7823], ["O", 0.2808, 0.8047, 0.6633], ["O", 0.268, 0.4154, 0.9494], ["B", 0.5572, 0.1503, 0.8715], ["O", 0.845, 0.3449, 0.5011], ["O", 0.6803, 0.4135, 0.7492], ["O", 0.9876, 0.6548, 0.7037], ["O", 0.1112, 0.12, 0.4333], ["O", 0.9403, 0.2748, 0.8623], ["B", 0.7911, 0.3397, 0.616], ["O", 0.6613, 0.3168, 0.9469], ["B", 0.6401, 0.1262, 0.4691], ["B", 0.9369, 0.3805, 0.6639], ["O", 0.5409, 0.041, 0.5663], ["B", 0.5644, 0.905, 0.6559], ["B", 0.6279, 0.623, 0.5545], ["O", 0.2013, 0.5752, 0.561], ["O", 0.8118, 0.9462, 0.6281], ["O", 0.4818, 0.765, 0.4817], ["O", 0.9874, 0.5136, 0.7551], ["B", 0.0528, 0.7889, 0.6073], ["B", 0.3806, 0.1423, 0.9157], ["B", 0.8719, 0.4242, 0.47], ["B", 0.9112, 0.9919, 0.608], ["O", 0.3289, 0.1657, 0.6476], ["O", 0.2993, 0.9695, 0.6238], ["O", 0.3472, 0.5099, 0.446], ["B", 0.7337, 0.5942, 0.4921], ["O", 0.0986, 0.6865, 0.6097], ["O", 0.0389, 0.1544, 0.9066], ["B", 0.1862, 0.6054, 0.5978], ["O", 0.7804, 0.1363, 0.9499], ["B", 0.5712, 0.7999, 0.5899], ["B", 0.8734, 0.8265, 0.952], ["O", 0.5253, 0.5646, 0.5616], ["O", 0.8668, 0.3819, 0.4292], ["B", 0.109, 0.1248, 0.7232], ["O", 0.0285, 0.5888, 0.8183], ["B", 0.1373, 0.7038, 0.889], ["O", 0.1554, 0.7381, 0.5218], ["B", 0.0879, 0.9033, 0.9096], ["B", 0.6003, 0.1116, 0.5412], ["B", 0.187, 0.62, 0.5244], ["O", 0.6247, 0.6452, 0.9058], ["O", 0.9234, 0.7474, 0.4663], ["O", 0.6273, 0.8709, 0.8469], ["O", 0.3389, 0.258, 0.9095], ["B", 0.9904, 0.2612, 0.8982], ["O", 0.7414, 0.5862, 0.708], ["O", 0.333, 0.0819, 0.9444], ["O", 0.8536, 0.8644, 0.9881], ["O", 0.3371, 0.2526, 0.7096], ["O", 0.454, 0.3156, 0.9629], ["O", 0.1804, 0.6905, 0.8521], ["B", 0.6866, 0.2005, 0.9589], ["O", 0.6546, 0.9603, 0.6737], ["O", 0.9205, 0.9321, 0.4379], ["O", 0.9224, 0.5385, 0.948], ["O", 0.094, 0.8729, 0.4722], ["O", 0.8794, 0.7804, 0.7489], ["O", 0.2974, 0.4193, 0.6728], ["B", 0.3922, 0.8232, 0.4628], ["B", 0.9547, 0.5732, 0.7875], ["B", 0.0629, 0.2386, 0.782], ["O", 0.3577, 0.9875, 0.5378], ["B", 0.8749, 0.9182, 0.8879], ["O", 0.6636, 0.2033, 0.5558], ["O", 0.277, 0.7732, 0.7319], ["B", 0.1201, 0.1744, 0.5191], ["O", 0.9907, 0.3547, 0.9226], ["B", 0.345, 0.9009, 0.6527], ["B", 0.2934, 0.0873, 0.5458], ["O", 0.0778, 0.1565, 0.9755], ["O", 0.9968, 0.8586, 0.7002], ["O", 0.8425, 0.6177, 0.791], ["O", 0.6361, 0.6598, 0.8378], ["O", 0.277, 0.7755, 0.4677], ["O", 0.1085, 0.2816, 0.817], ["O", 0.8401, 0.2313, 0.6105], ["B", 0.2679, 0.5309, 0.6629], ["B", 0.621, 0.5921, 0.8697], ["O", 0.6018, 0.1062, 0.4328], ["O", 0.1899, 0.1097, 0.6942], ["O", 0.9947, 0.914, 0.8847], ["O", 0.8102, 0.5336, 0.471], ["O", 0.8805, 0.0174, 0.5691], ["B", 0.5983, 0.7809, 0.4712], ["B", 0.6031, 0.3656, 0.8501], ["B", 0.9344, 0.4185, 0.9496], ["B", 0.7099, 0.5027, 0.7276], ["B", 0.6306, 0.312, 0.5685], ["B", 0.2226, 0.5069, 0.4563], ["O", 0.4521, 0.9254, 0.6687], ["O", 0.1092, 0.985, 0.9387], ["O", 0.8601, 0.1355, 0.515], ["O", 0.3885, 0.4361, 0.7352], ["B", 0.2735, 0.7336, 0.6949], ["O", 0.6374, 0.3519, 0.8122], ["B", 0.496, 0.4654, 0.5412], ["O", 0.5423, 0.4889, 0.9424], ["B", 0.9905, 0.2627, 0.8276], ["B", 0.9779, 0.8491, 0.4611], ["O", 0.7321, 0.2069, 0.4686]]}, "definitions": "The barrier for holes is the channel's valence edge less the insulator's, and that for electrons is the insulator's conduction edge less the channel's. By our own rule, the glass's valence edge passes over one filled level for every 20 anions, which in oxides usually puts it 0.2 to 0.7 eV under the highest, and with nitrogen can put it further. Its conduction edge passes over up to as many empty levels that are spread over fewer than ten atoms.", "run_times": ["r²SCAN and HSE06 on the channel's crystal in our DFT code (8 atoms): 85 s on 16 vCPUs (Intel Xeon).", "melt, quench and vibrations of the glass with PET-MAD, 6 runs (130 atoms): 1,594 to 1,760 s each on 4 vCPUs (Intel Xeon).", "r²SCAN relaxation of the glass in our DFT code, 6 runs (130 atoms): 505 to 1,236 s each on 16 vCPUs (AMD EPYC, Intel Xeon).", "levels of the glass in our DFT code, once with HSE06 and twice with dielectric-dependent PBE0, 6 runs (130 atoms): 222 to 370 s each on 16 vCPUs (AMD EPYC, Intel Xeon).", "melt and quench of the insulator on the channel with PET-MAD, 10 runs (265 atoms): 843 to 1,855 s each on 16 vCPUs (AMD EPYC, Intel Xeon).", "r²SCAN relaxation of the stack in our DFT code, 10 runs (265 atoms): 224 to 879 s each on 16 vCPUs (AMD EPYC, Intel Xeon)."]}